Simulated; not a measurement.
{"material": "amorphous SiO₂/largely crystalline HfO₂ with an oxide layer of 75% Li and 25% Dy", "family": "dipole layers between amorphous silica and largely crystalline hafnia", "design": {"dopant": "Li", "codopant": "Dy", "share": 25}, "added_cations_1e14_per_cm2": {"Dy": 1.81, "Li": 5.44}, "method": "Learned potentials made this structure. NEP89 quenched the two films, and PET-MAD relaxed them, and then, with every mass set to 25 u, melted the middle of the stack at 5000 K, held it at 3200 K for 4.5 ps, cooled it to 1400 K in 9 ps and then to 100 K, and relaxed it. r²SCAN in our DFT code at 500 eV (PAW, Γ point, dipole correction) then relaxed it for up to 12 steps, towards 0.12 eV/Å. Atoms tagged 0 stayed where the potentials put them, and those tagged 2 moved as one body. The undoped stacks' and crystalline oxides' values were calculated beforehand in our DFT code, with the same PAW files. A threshold shift is the vacuum step of a blank, which is the same stack with a layer of HfO₂, less this stack's. The learned potential is poor for open 4f shells, so it melted Y in place of Dy, and only the DFT relaxation tells the two apart. There Dy is trivalent, with its 4f electrons held in the core, so their levels are left out of the gap.", "check_against_measurements": "This method missed its check: for six elements, differences between mean shifts were 0.32 V off, where 0.25 was allowed and predicting no change gives 0.44. That supports a large change's direction, and not its size. The other quantities are unchecked. Measured with Dy alone, in other stacks: about −0.25 V from a 1 nm cap, of which an unknown share reached the interface (Van Elshocht et al., Journal of Vacuum Science and Technology B 27, 209, 2009). No measured shift was compared for Li.", "limits": "There is no silicon channel, gate metal or fixed charge, and the layer was put at the interface by hand. The potentials have no explicit long-range electrostatics. PET-MAD's energies favour large dipoles more than r²SCAN's do, so it probably exaggerates differences between layers. The slab's free faces can set its gap. The melt's height is fixed by an assumed volume for each oxide, which the added thickness mostly repeats.", "note": "This is one small glass. Its step scatters from glass to glass by 0.6 to 1.2 V, depending on the layer, so only the mean of many is a prediction. A state's shares are as our DFT code divides it among the atoms, and another division would give other shares.", "caution": "Some of these results are doubtful; see the notes after them.", "zero_of_the_shifts": "The blank only adds HfO₂ to HfO₂, which should shift nothing, yet its vacuum step lies 0.26 ± 0.05 V from that of the stack with no layer, for an unknown cause. So the zero of these shifts is unsure by about that much, and those from the blank were mostly more negative than the measured ones.", "threshold_shift_of_all_cells_V": {"mean": -0.707, "standard_error": 0.075, "cells": 128, "mean_from_the_stack_with_no_layer": -0.443}, "r2SCAN": {"vacuum_step_hafnia_less_silica_eV": 1.167, "slab_gap_eV": 3.962, "highest_filled_state_shares": {"Si": 0.0, "O": 0.95, "Hf": 0.05, "Li": 0.0, "Dy": 0.0}, "lowest_empty_state_shares": {"Si": 0.27, "O": 0.64, "Hf": 0.01, "Li": 0.03, "Dy": 0.05}, "threshold_shift_V": -1.563, "largest_force_left_eV_per_angstrom": 0.061, "dopants": {"Dy": {"effective_coordination_number": 5.5, "oxygen_bond_angstrom": 2.31, "share_of_its_oxygens_on_Si": 0.92, "share_of_its_oxygens_on_Hf": 0.46}, "Li": {"effective_coordination_number": 3.31, "oxygen_bond_angstrom": 1.955, "share_of_its_oxygens_on_Si": 0.76, "share_of_its_oxygens_on_Hf": 0.35}}, "Si_O_Si_bridges": 38, "oxygens_on_one_Si": 20, "O_O_bonds": 0}, "structure_from_the_learned_potentials": {"cell_angstrom": [10.5, 10.5, 29.0], "elements": "Si O O Si Si Si Si O O Si Si O Si O O O O O O Si O O Si O O O O Si O Si O Si O O O O O O Si O O O Si O Si O Si Si O Si O Si Si O O Si O O O O O O O Si O Si O O O O O O O O O O Hf O O O O O O Hf Hf O Hf Hf Hf Hf O Hf O O Hf Hf Hf O O O O O O Hf Hf O O O O O O O Hf O O Hf O O O O O Hf O Hf O O O O O O O Hf O Hf O Hf Hf O O O Hf O Hf Hf O Li Dy Li O O Li Dy Li O O Li O Li", "tags": "11100111110010101000110110011010100010101011100001110010100110110111010111121121121111111211121121112122112111212211122121112212122112112111221111111111111111", "positions_angstrom": [[2.337, 2.807, 15.525], [8.636, 6.812, 11.405], [9.92, 0.228, 12.493], [3.596, 3.694, 6.708], [5.059, 10.08, 8.528], [6.593, 1.261, 14.168], [3.173, 7.388, 15.958], [3.394, 2.018, 16.494], [6.417, 7.485, 17.303], [0.825, 8.347, 14.496], [6.963, 6.134, 8.296], [6.933, 4.547, 8.586], [0.219, 0.678, 11.18], [4.485, 0.013, 5.318], [3.73, 7.227, 11.817], [4.47, 0.942, 7.832], [3.181, 3.512, 14.337], [0.477, 1.61, 7.975], [4.698, 9.013, 7.38], [1.615, 8.083, 7.167], [4.73, 5.067, 13.143], [10.143, 5.909, 9.427], [4.222, 6.594, 6.661], [8.388, 3.662, 10.787], [9.264, 2.901, 13.304], [10.227, 4.294, 7.317], [6.672, 10.283, 8.695], [3.328, 0.67, 10.917], [3.652, 4.78, 10.673], [5.058, 1.201, 6.315], [10.401, 4.879, 11.856], [3.952, 9.093, 5.917], [9.868, 0.093, 9.838], [4.401, 7.62, 5.38], [2.312, 8.982, 5.958], [0.42, 6.954, 7.095], [1.568, 7.792, 15.881], [8.428, 6.353, 7.593], [3.081, 3.653, 9.628], [5.656, 6.439, 7.404], [1.979, 8.848, 13.508], [4.059, 3.789, 8.256], [4.122, 4.795, 14.644], [3.278, 2.165, 10.304], [7.288, 3.284, 9.616], [4.502, 2.638, 5.864], [7.608, 0.792, 7.796], [0.862, 3.185, 7.792], [8.03, 2.126, 8.667], [7.136, 7.229, 10.988], [1.747, 0.123, 10.89], [10.168, 6.286, 11.009], [9.959, 5.845, 7.834], [2.048, 3.235, 6.692], [0.143, 2.301, 11.143], [10.395, 0.1, 8.229], [6.937, 7.3, 9.391], [1.39, 3.783, 9.219], [3.802, 5.15, 6.06], [4.308, 10.091, 9.986], [3.858, 0.32, 12.38], [8.996, 0.065, 7.367], [0.818, 7.286, 11.358], [4.457, 5.827, 11.694], [0.916, 9.347, 7.968], [9.672, 3.445, 11.818], [6.26, 2.328, 10.394], [6.767, 8.72, 11.498], [6.688, 1.162, 6.48], [9.67, 2.908, 15.884], [2.917, 7.122, 7.576], [6.081, 6.001, 11.357], [4.024, 10.466, 19.774], [1.335, 3.669, 19.047], [9.376, 10.229, 18.884], [6.757, 0.265, 23.682], [8.019, 3.68, 15.018], [7.761, 5.378, 13.993], [8.687, 6.042, 22.042], [1.552, 3.941, 16.317], [1.519, 1.615, 14.701], [9.951, 4.001, 21.301], [5.039, 4.521, 15.941], [10.018, 1.095, 14.635], [8.248, 6.549, 18.058], [6.979, 0.493, 12.815], [5.48, 3.72, 17.774], [5.118, 6.795, 18.996], [0.244, 2.346, 20.311], [5.285, 5.842, 22.552], [8.958, 7.46, 19.808], [5.57, 2.34, 20.806], [6.699, 5.18, 18.4], [3.598, 9.433, 22.51], [6.01, 10.229, 18.983], [10.344, 5.938, 20.731], [7.624, 7.62, 21.336], [4.16, 2.601, 19.245], [7.108, 2.992, 16.713], [9.977, 0.684, 16.647], [6.669, 4.843, 23.526], [3.217, 6.115, 14.932], [0.389, 7.543, 21.806], [5.517, 9.884, 22.492], [3.071, 0.732, 18.072], [6.416, 8.422, 19.725], [7.431, 2.708, 21.592], [6.147, 6.162, 20.767], [1.958, 10.117, 16.94], [3.65, 7.551, 20.189], [2.009, 2.505, 21.427], [0.812, 8.484, 19.042], [2.761, 0.577, 21.254], [6.083, 7.912, 22.662], [6.513, 1.857, 18.874], [8.652, 6.874, 14.962], [4.141, 5.017, 18.844], [6.402, 0.297, 20.875], [4.643, 4.129, 21.529], [10.365, 7.132, 14.017], [3.531, 6.573, 23.054], [2.935, 4.135, 20.274], [9.954, 5.543, 18.702], [0.051, 9.37, 17.407], [8.566, 9.299, 21.953], [9.91, 0.833, 21.397], [10.39, 9.572, 14.957], [8.922, 2.429, 23.631], [8.785, 5.302, 16.382], [1.858, 5.668, 21.019], [4.478, 1.319, 22.078], [10.462, 4.013, 17.497], [9.482, 2.636, 18.647], [8.199, 0.958, 22.512], [9.215, 7.829, 16.801], [10.219, 9.344, 20.598], [8.323, 4.084, 22.727], [7.206, 10.222, 17.29], [1.584, 0.904, 19.466], [7.975, 1.16, 15.079], [2.481, 7.7, 21.81], [1.476, 9.632, 21.558], [8.302, 1.445, 17.45], [6.014, 9.058, 16.085], [4.683, 10.046, 17.448], [6.543, 4.493, 12.751], [3.254, 10.475, 14.523], [4.777, 8.87, 11.797], [4.148, 8.528, 15.26], [6.427, 2.85, 13.942], [2.005, 6.719, 12.717], [7.45, 0.488, 10.863], [1.967, 8.631, 11.571], [3.636, 7.222, 17.468], [5.458, 0.354, 14.886], [7.528, 9.228, 13.144], [7.298, 8.316, 14.681], [2.528, 8.007, 18.745]]}, "structure_after_r2SCAN": {"cell_angstrom": [10.5, 10.5, 29.0], "elements": "Si O O Si Si Si Si O O Si Si O Si O O O O O O Si O O Si O O O O Si O Si O Si O O O O O O Si O O O Si O Si O Si Si O Si O Si Si O O Si O O O O O O O Si O Si O O O O O O O O O O Hf O O O O O O Hf Hf O Hf Hf Hf Hf O Hf O O Hf Hf Hf O O O O O O Hf Hf O O O O O O O Hf O O Hf O O O O O Hf O Hf O O O O O O O Hf O Hf O Hf Hf O O O Hf O Hf Hf O Li Dy Li O O Li Dy Li O O Li O Li", "tags": "11100111110010101000110110011010100010101011100001110010100110110111010111121121121111111211121121112122112111212211122121112212122112112111221111111111111111", "positions_angstrom": [[2.011, 2.858, 15.342], [8.582, 6.781, 11.342], [9.606, 0.27, 12.309], [3.596, 3.694, 6.708], [5.059, 10.08, 8.528], [6.254, 1.261, 14.047], [2.782, 7.389, 15.782], [3.055, 2.017, 16.291], [6.017, 7.447, 17.118], [0.447, 8.41, 14.332], [6.963, 6.134, 8.296], [6.933, 4.547, 8.586], [0.129, 0.714, 11.136], [4.485, 0.013, 5.318], [3.651, 7.356, 11.755], [4.47, 0.942, 7.832], [2.859, 3.562, 14.152], [0.477, 1.61, 7.975], [4.698, 9.013, 7.38], [1.615, 8.083, 7.167], [4.522, 5.143, 13.058], [10.153, 5.905, 9.422], [4.222, 6.594, 6.661], [8.404, 3.742, 10.69], [9.017, 2.899, 13.199], [10.227, 4.294, 7.317], [6.672, 10.283, 8.695], [3.261, 0.691, 10.908], [3.592, 4.868, 10.602], [5.058, 1.201, 6.315], [10.355, 4.89, 11.879], [3.952, 9.093, 5.917], [9.832, 0.103, 9.79], [4.401, 7.62, 5.38], [2.312, 8.982, 5.958], [0.42, 6.954, 7.095], [1.184, 7.817, 15.714], [8.428, 6.353, 7.593], [3.065, 3.676, 9.621], [5.656, 6.439, 7.404], [1.646, 8.941, 13.416], [4.059, 3.789, 8.256], [3.795, 4.839, 14.491], [3.267, 2.2, 10.316], [7.283, 3.286, 9.6], [4.502, 2.638, 5.864], [7.608, 0.792, 7.796], [0.862, 3.185, 7.792], [8.03, 2.126, 8.667], [7.095, 7.25, 10.958], [1.657, 0.176, 10.84], [10.132, 6.283, 11.011], [9.959, 5.845, 7.834], [2.048, 3.235, 6.692], [0.1, 2.332, 11.157], [10.395, 0.1, 8.229], [6.917, 7.323, 9.358], [1.39, 3.783, 9.219], [3.802, 5.15, 6.06], [4.258, 10.124, 9.966], [3.691, 0.311, 12.387], [8.996, 0.065, 7.367], [0.776, 7.293, 11.348], [4.35, 5.942, 11.624], [0.916, 9.347, 7.968], [9.594, 3.477, 11.791], [6.284, 2.339, 10.414], [6.787, 8.752, 11.452], [6.688, 1.162, 6.48], [9.328, 2.94, 15.742], [2.917, 7.122, 7.576], [5.977, 6.074, 11.315], [3.601, 10.406, 19.594], [0.935, 3.592, 18.868], [8.97, 10.2, 18.713], [6.318, 0.198, 23.505], [7.67, 3.695, 14.898], [7.474, 5.354, 13.802], [8.248, 5.975, 21.865], [1.209, 3.958, 16.162], [1.18, 1.673, 14.529], [9.512, 3.934, 21.124], [4.666, 4.569, 15.808], [9.696, 1.16, 14.545], [7.844, 6.538, 17.888], [6.674, 0.453, 12.73], [5.083, 3.677, 17.613], [4.704, 6.732, 18.828], [-0.199, 2.278, 20.146], [4.846, 5.775, 22.375], [8.539, 7.423, 19.641], [5.129, 2.283, 20.643], [6.284, 5.156, 18.227], [3.158, 9.366, 22.333], [5.581, 10.18, 18.81], [9.902, 5.869, 20.577], [7.184, 7.553, 21.159], [3.718, 2.522, 19.07], [6.728, 2.99, 16.569], [9.618, 0.725, 16.529], [6.23, 4.776, 23.349], [2.83, 6.148, 14.704], [-0.05, 7.476, 21.629], [5.078, 9.817, 22.315], [2.683, 0.738, 17.918], [5.986, 8.362, 19.532], [6.992, 2.641, 21.415], [5.708, 6.098, 20.589], [1.583, 10.178, 16.69], [3.217, 7.477, 20.011], [1.57, 2.438, 21.25], [0.412, 8.463, 18.842], [2.322, 0.509, 21.077], [5.644, 7.845, 22.485], [6.092, 1.81, 18.704], [8.295, 6.866, 14.805], [3.729, 4.95, 18.686], [5.963, 0.23, 20.698], [4.204, 4.061, 21.352], [9.981, 7.202, 13.857], [3.092, 6.506, 22.877], [2.507, 4.075, 20.116], [9.536, 5.502, 18.545], [-0.328, 9.376, 17.236], [8.127, 9.232, 21.776], [9.471, 0.766, 21.22], [9.98, 9.613, 14.793], [8.483, 2.362, 23.454], [8.374, 5.307, 16.227], [1.419, 5.601, 20.842], [4.038, 1.252, 21.901], [10.102, 3.988, 17.366], [9.063, 2.623, 18.488], [7.76, 0.89, 22.336], [8.833, 7.826, 16.647], [9.782, 9.283, 20.429], [7.884, 4.017, 22.55], [6.815, 10.178, 17.141], [1.163, 0.851, 19.277], [7.639, 1.193, 14.959], [2.042, 7.633, 21.633], [1.037, 9.565, 21.381], [7.889, 1.415, 17.311], [5.661, 9.02, 15.921], [4.273, 10.052, 17.246], [6.277, 4.405, 12.6], [2.92, 10.514, 14.555], [4.762, 8.995, 11.918], [3.792, 8.509, 15.116], [6.094, 2.846, 13.794], [1.985, 6.833, 12.76], [7.508, 0.473, 10.894], [1.924, 8.656, 11.501], [3.22, 7.154, 17.286], [5.138, 0.364, 14.793], [7.468, 9.294, 13.131], [6.932, 8.289, 14.515], [2.07, 7.824, 18.576]]}, "notes_on_the_results": {"known_limit": "Where our DFT code holds a lanthanide's 4f shell in the core, it uses pslibrary's PAW files with an added f projector. That projector was set by agreement with VASP, so a repeat in VASP isn't wholly independent. "}, "run_times": ["melt and quench of 2 cells with the learned potential PET-MAD, 64 runs (158 atoms): 2,567 to 4,824 s each on 4 vCPUs (AMD EPYC, Intel Xeon).", "r²SCAN relaxation in our DFT code, 128 runs (158 atoms): 110 to 700 s each on 16 vCPUs (AMD EPYC, Intel Xeon).", "HSE06 single point in our DFT code, 4 runs (158 atoms): 462 to 659 s each on 16 vCPUs (AMD EPYC)."]}